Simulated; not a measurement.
{"material": "amorphous Si₅₅Ca₃₇Ti₈ oxide", "nominal_atomic_percent": {"Ca": 14.07, "O": 61.98, "Si": 20.91, "Ti": 3.04}, "how_its_cells_were_made": "The learned potential PET-MAD-S 1.6 cooled 6 melts of about 100 atoms (starting temperature 3700 to 4000 K) at 82 to 89 K/ps, with its pressure corrected to DFT's, to 45% of their starting temperature, and then to 300 K in a few ps. VASP, in r²SCAN+rVV10 without spin, then relaxed each glass's atoms and volume at 0 K. Springs kept the hot anions from pairing. So fast a quench leaves more disorder than a real glass has, and the composition may really crystallise or unmix.", "cell": "Number 2 of 6. One cell's values scatter about the glass's.", "atoms_in_the_cell": {"Ca": 14, "O": 62, "Si": 21, "Ti": 3}, "structure": {"method": "A learned potential's quench, last relaxed in r²SCAN+rVV10 by our DFT code.", "cubic_cell_side_angstrom": 11.159, "positions_angstrom": {"Ca": [[3.43, 0.31, 8.06], [9.49, 1.88, 4.82], [5.57, 4.13, 9.23], [3.8, 5.36, 5.14], [6.91, 2.35, 2.36], [10.58, 1.26, 1.25], [8.01, 0.29, 10.48], [2.2, 2.42, 4.91], [7.02, 8.15, 3.98], [11.04, 9.57, 10.36], [8.39, 9.59, 6.76], [10.19, 5.59, 5.7], [4.64, 10.62, 2.17], [5.13, 8.1, 6.88]], "O": [[9.52, 8.68, 8.66], [0.06, 9.21, 3.2], [10.35, 0.6, 10.1], [9.45, 2.17, 7.14], [7.85, 2.4, 9.35], [4.38, 2.02, 9.64], [6.06, 1.25, 0.57], [2.58, 9.07, 2.18], [1.23, 5.4, 1.32], [5.89, 5.85, 7.76], [0.66, 2.13, 8.31], [2.93, 6.37, 10.64], [9.91, 3.86, 10.2], [1.25, 2.84, 2.01], [7.19, 7.68, 1.52], [3.53, 1.51, 1.1], [9.02, 5.3, 1.34], [3.19, 7.02, 6.54], [2.61, 7.27, 4.11], [4.83, 8.74, 3.35], [1.27, 1.92, 10.82], [4.77, 9.5, 8.6], [8.84, 9.35, 4.5], [8.11, 7.26, 10.43], [8.63, 2.25, 0.7], [5.83, 6.19, 4.64], [8.59, 6.1, 8.15], [7.59, 0.95, 5.7], [0.55, 7.05, 5.82], [0.84, 10.67, 1.13], [7.56, 0.04, 8.24], [4.97, 1.05, 5.71], [10.94, 10.69, 5.36], [7.32, 4.37, 10.77], [2.08, 0.65, 6.23], [3.01, 3.86, 0.31], [9.0, 9.56, 0.41], [8.63, 6.0, 3.86], [6.21, 9.83, 5.63], [0.18, 3.07, 5.72], [6.19, 0.4, 3.47], [6.57, 4.83, 2.34], [7.38, 7.58, 6.43], [1.18, 4.67, 9.85], [3.86, 6.73, 1.91], [4.39, 8.38, 11.12], [5.92, 3.33, 4.65], [7.82, 4.91, 6.07], [6.62, 9.48, 10.65], [9.83, 0.38, 3.18], [2.31, 4.4, 3.74], [10.75, 4.47, 7.8], [6.13, 2.74, 7.32], [10.53, 6.46, 9.68], [5.49, 5.93, 11.09], [2.08, 9.27, 5.75], [1.82, 11.05, 3.72], [10.87, 4.72, 3.28], [3.78, 3.35, 6.19], [8.62, 3.5, 3.46], [1.53, 10.94, 9.21], [4.33, 10.8, 10.81]], "Si": [[2.0, 7.63, 5.65], [3.51, 7.94, 2.95], [7.32, 6.1, 7.09], [9.16, 7.22, 9.17], [5.05, 9.48, 10.16], [6.26, 0.18, 5.07], [4.66, 1.24, 10.99], [4.24, 6.83, 0.34], [7.79, 8.54, 0.26], [1.18, 4.44, 2.64], [1.29, 10.01, 2.49], [0.64, 1.06, 9.54], [10.1, 10.15, 3.98], [10.82, 4.89, 9.38], [2.29, 2.48, 0.75], [2.05, 5.13, 11.1], [5.22, 2.66, 5.98], [9.28, 4.88, 2.86], [10.89, 2.9, 7.26], [1.43, 10.68, 5.34], [8.47, 3.25, 10.61]], "Ti": [[7.17, 5.73, 0.95], [7.69, 1.65, 7.61], [6.97, 4.92, 4.35]]}}, "density": {"method": "The volume that VASP's r²SCAN+rVV10 gave after the learned potential's quench.", "known_error": "It was 4% from the measured density (root mean square) in 45 oxide glasses and dense films.", "g_per_cm3": 2.73}, "thermal_conductivity": {"method": "Calculated by the harmonic theory of Allen and Feldman, in r²SCAN+rVV10 without spin, by our plane-wave PAW DFT code. That relaxed the cell's atoms again at its volume, to 0.003 eV/Å, and found its force constants by perturbation theory, at 500 eV and Γ. They were interpolated to 4×4×4 wavevectors, with the long-ranged forces of the Born charges. A mode's diffusivity sums its couplings to the others by the heat flux, and we gave that sum's delta function a Gaussian's standard deviation of 1.3 meV, which is four spacings of the lower half of the modes. The modes have Bose–Einstein statistics, and the structure is frozen at every temperature. Anharmonicity, the long free paths of sound waves, any electrons' heat and a film's interfaces are left out.", "known_error": "It usually reads low, and it failed its check on films. For about 55 bulk oxide glasses at room temperature, it gave a median 0.8 of the measured value, and 0.65 to 1.1 for eight in ten. About a quarter of those were measured as diffusivities, which we multiplied by our own heat capacities. For 19 oxide and nitride films the median was 0.8 too, but that range was 0.5 to 1.6, and it predicted the changes between one laboratory's films no better than assuming none. In–Zn and In–Ga–Zn oxides read 0.45 to 0.75, and no oxide of Hf or Zr could be checked. Other temperatures are nearly unchecked, and the cold values can be much lower still, as Si₃N₄'s was at 100 K.", "at_300_k_w_per_m_k": 0.754, "along_x_y_and_z_at_300_k_w_per_m_k": [0.727, 0.8, 0.734], "by_temperature_w_per_m_k": {"100 K": 0.41, "150 K": 0.552, "200 K": 0.645, "250 K": 0.708, "300 K": 0.754, "400 K": 0.815, "500 K": 0.852, "600 K": 0.877}}, "dielectric_response": {"method": "Perturbation theory in r²SCAN+rVV10 by our DFT code, on a shifted 2×2×2 mesh, with the ions' part from the harmonic modes at Γ. One soft mode can dominate that part in a cell.", "known_error": "These weren't themselves checked against measurements. In 356 oxide cells both constants were a median 2% above those of a method in VASP, whose static constant erred by about 25% against measured oxides. That one was 1.6 to 1.8 times too high for five of nine films with much La or Zr, and only 0.4 to 0.6 of the four highest measured constants, those of Nb₂O₅, SrTa₂O₆, LaLuO₃ and a bismuth borate.", "electronic_dielectric_constant": 2.68, "static_dielectric_constant": 8.35, "mean_born_charges_e": {"Ca": 2.37, "O": -1.79, "Si": 3.12, "Ti": 4.03}}, "run_times": ["r²SCAN+rVV10 relaxation, perturbation theory with a field and Allen–Feldman sums in our DFT code (100 atoms): 558 s on 16 vCPUs (AMD EPYC)."]}